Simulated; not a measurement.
{"series": "Responses to fields and strains: Hf0.5Zr0.5O2, in a cell of 32 formula units, as a (011) film", "what_changes": "the strain", "about": "These values are gathered from the members' own records, and the series may have further members that aren't given here. A pair of members is compared in the methods that have both. The methods disagree on it if two put it in opposite orders, each by more than any stated margin, and it's otherwise too close to tell if one is within that margin. Signs are counted likewise. A percentage is null where the mean size is within the margin. Agreement between methods doesn't show that they're right.", "quantities": [{"quantity": "the polar phase's static permittivity normal to the film", "methods_and_checks": ["DFT, for one domain at 0 K, from structures that the learned potential PET-MAD proposed. Each functional has its own relaxations. Against measurements, the static permittivity of stress-free cells in r²SCAN+rVV10 had errors of −31 to +145% (8 values) in HfO2 and its alloys and −11 to +27% (6 values) in ZrO2 and its alloys."], "members": [{"member": "-3%", "r²SCAN+rVV10": 23.8, "r²SCAN": 24.5, "PBEsol": 25.1, "LDA": 23.7}, {"member": "-2%", "r²SCAN+rVV10": 23.7, "r²SCAN": 24.5, "PBEsol": 25.1, "LDA": 23.6}, {"member": "-1%", "r²SCAN+rVV10": 23.9, "r²SCAN": 24.7, "PBEsol": 25.3, "LDA": 23.7}, {"member": "0%", "r²SCAN+rVV10": 24.3, "r²SCAN": 25.2, "PBEsol": 25.7, "LDA": 24.1}, {"member": "1%", "r²SCAN+rVV10": 25.0, "r²SCAN": 26.0, "PBEsol": 26.4, "LDA": 24.6}, {"member": "2%", "r²SCAN+rVV10": 25.9, "r²SCAN": 27.0, "PBEsol": 27.4, "LDA": 25.4}, {"member": "3%", "r²SCAN+rVV10": 27.1, "r²SCAN": 28.5, "PBEsol": 28.6, "LDA": 26.5}], "agreement": {"margin": 0.3, "all methods": {"on_each_member's_sign": {"agree": 7, "disagree": 0}, "on_each_pair's_order": {"agree": 18, "disagree": 0, "too_close_to_tell": 3}}, "r²SCAN against r²SCAN+rVV10": {"on_each_member's_sign": {"agree": 7, "disagree": 0}, "on_each_pair's_order": {"agree": 18, "disagree": 0, "too_close_to_tell": 3}, "mean_difference": 0.957, "mean_absolute_difference_as_percent_of_the_mean_size": 3.9, "mean_absolute_difference_in_changes_between_members_as_percent_of_their_mean_size": 18.7}, "PBEsol against r²SCAN+rVV10": {"on_each_member's_sign": {"agree": 7, "disagree": 0}, "on_each_pair's_order": {"agree": 18, "disagree": 0, "too_close_to_tell": 3}, "mean_difference": 1.41, "mean_absolute_difference_as_percent_of_the_mean_size": 5.7, "mean_absolute_difference_in_changes_between_members_as_percent_of_their_mean_size": 5.2}, "LDA against r²SCAN+rVV10": {"on_each_member's_sign": {"agree": 7, "disagree": 0}, "on_each_pair's_order": {"agree": 18, "disagree": 0, "too_close_to_tell": 3}, "mean_difference": -0.3, "mean_absolute_difference_as_percent_of_the_mean_size": 1.2, "mean_absolute_difference_in_changes_between_members_as_percent_of_their_mean_size": 16.1}}}, {"quantity": "the polar phase's e33, in C/m²", "methods_and_checks": ["DFT, for one domain at 0 K, from structures that the learned potential PET-MAD proposed. Each functional has its own relaxations. Signs are for an axis along the polarisation, as counted from the fluorite structure. This quantity wasn't checked against measurements in HfO2 or ZrO2."], "members": [{"member": "-3%", "r²SCAN+rVV10": -1.84, "r²SCAN": -1.52, "PBEsol": -1.73, "LDA": -2.1}, {"member": "-2%", "r²SCAN+rVV10": -1.61, "r²SCAN": -1.37, "PBEsol": -1.51, "LDA": -1.79}, {"member": "-1%", "r²SCAN+rVV10": -1.51, "r²SCAN": -1.33, "PBEsol": -1.44, "LDA": -1.66}, {"member": "0%", "r²SCAN+rVV10": -1.51, "r²SCAN": -1.37, "PBEsol": -1.43, "LDA": -1.61}, {"member": "1%", "r²SCAN+rVV10": -1.58, "r²SCAN": -1.5, "PBEsol": -1.5, "LDA": -1.62}, {"member": "2%", "r²SCAN+rVV10": -1.75, "r²SCAN": -1.77, "PBEsol": -1.66, "LDA": -1.7}, {"member": "3%", "r²SCAN+rVV10": -2.13, "r²SCAN": -2.47, "PBEsol": -2.02, "LDA": -1.89}], "agreement": {"margin": 0.015, "all methods": {"on_each_member's_sign": {"agree": 7, "disagree": 0}, "on_each_pair's_order": {"agree": 13, "disagree": 6, "too_close_to_tell": 2}}, "r²SCAN against r²SCAN+rVV10": {"on_each_member's_sign": {"agree": 7, "disagree": 0}, "on_each_pair's_order": {"agree": 17, "disagree": 2, "too_close_to_tell": 2}, "mean_difference": 0.0857, "mean_absolute_difference_as_percent_of_the_mean_size": 11.1, "mean_absolute_difference_in_changes_between_members_as_percent_of_their_mean_size": 96.7}, "PBEsol against r²SCAN+rVV10": {"on_each_member's_sign": {"agree": 7, "disagree": 0}, "on_each_pair's_order": {"agree": 19, "disagree": 0, "too_close_to_tell": 2}, "mean_difference": 0.0914, "mean_absolute_difference_as_percent_of_the_mean_size": 5.4, "mean_absolute_difference_in_changes_between_members_as_percent_of_their_mean_size": 7.4}, "LDA against r²SCAN+rVV10": {"on_each_member's_sign": {"agree": 7, "disagree": 0}, "on_each_pair's_order": {"agree": 16, "disagree": 3, "too_close_to_tell": 2}, "mean_difference": -0.0629, "mean_absolute_difference_as_percent_of_the_mean_size": 8.5, "mean_absolute_difference_in_changes_between_members_as_percent_of_their_mean_size": 77.0}}}, {"quantity": "the polar phase's d33 with its plane clamped, in pm/V", "methods_and_checks": ["DFT, for one domain at 0 K, from structures that the learned potential PET-MAD proposed. Each functional has its own relaxations. Signs are for an axis along the polarisation, as counted from the fluorite structure. This quantity wasn't checked against measurements in HfO2 or ZrO2."], "members": [{"member": "-3%", "r²SCAN+rVV10": -0.99, "r²SCAN": -0.5, "PBEsol": -0.65, "LDA": -1.23}, {"member": "-2%", "r²SCAN+rVV10": -1.1, "r²SCAN": -0.78, "PBEsol": -0.82, "LDA": -1.15}, {"member": "-1%", "r²SCAN+rVV10": -1.44, "r²SCAN": -1.23, "PBEsol": -1.21, "LDA": -1.38}, {"member": "0%", "r²SCAN+rVV10": -1.9, "r²SCAN": -1.78, "PBEsol": -1.71, "LDA": -1.74}, {"member": "1%", "r²SCAN+rVV10": -2.47, "r²SCAN": -2.43, "PBEsol": -2.3, "LDA": -2.2}, {"member": "2%", "r²SCAN+rVV10": -3.13, "r²SCAN": -3.19, "PBEsol": -3.0, "LDA": -2.75}, {"member": "3%", "r²SCAN+rVV10": -3.87, "r²SCAN": -4.22, "PBEsol": -3.77, "LDA": -3.38}], "agreement": {"margin": 0.05, "all methods": {"on_each_member's_sign": {"agree": 7, "disagree": 0}, "on_each_pair's_order": {"agree": 20, "disagree": 1}}, "r²SCAN against r²SCAN+rVV10": {"on_each_member's_sign": {"agree": 7, "disagree": 0}, "on_each_pair's_order": {"agree": 21, "disagree": 0}, "mean_difference": 0.11, "mean_absolute_difference_as_percent_of_the_mean_size": 10.7, "mean_absolute_difference_in_changes_between_members_as_percent_of_their_mean_size": 25.1}, "PBEsol against r²SCAN+rVV10": {"on_each_member's_sign": {"agree": 7, "disagree": 0}, "on_each_pair's_order": {"agree": 21, "disagree": 0}, "mean_difference": 0.206, "mean_absolute_difference_as_percent_of_the_mean_size": 9.7, "mean_absolute_difference_in_changes_between_members_as_percent_of_their_mean_size": 7.9}, "LDA against r²SCAN+rVV10": {"on_each_member's_sign": {"agree": 7, "disagree": 0}, "on_each_pair's_order": {"agree": 20, "disagree": 1}, "mean_difference": 0.153, "mean_absolute_difference_as_percent_of_the_mean_size": 11.1, "mean_absolute_difference_in_changes_between_members_as_percent_of_their_mean_size": 23.7}}}, {"quantity": "the monoclinic phase's static permittivity normal to the film, with its long axis (when stress-free) at about 45° to the film's normal, its twofold axis in the film's plane and the normal within its acute angle", "methods_and_checks": ["DFT, for one domain at 0 K, from structures that the learned potential PET-MAD proposed. Each functional has its own relaxations. Against measurements, the static permittivity of stress-free cells in r²SCAN+rVV10 had errors of −31 to +145% (8 values) in HfO2 and its alloys and −11 to +27% (6 values) in ZrO2 and its alloys."], "members": [{"member": "-3%", "r²SCAN+rVV10": 17.9, "r²SCAN": 18.2, "PBEsol": 18.9, "LDA": 18.0}, {"member": "-2%", "r²SCAN+rVV10": 18.2, "r²SCAN": 18.6, "PBEsol": 19.2, "LDA": 18.2}, {"member": "-1%", "r²SCAN+rVV10": 18.8, "r²SCAN": 19.3, "PBEsol": 19.8, "LDA": 18.7}, {"member": "0%", "r²SCAN+rVV10": 19.8, "r²SCAN": 20.5, "PBEsol": 20.8, "LDA": 19.4}], "agreement": {"margin": 0.2, "all methods": {"on_each_member's_sign": {"agree": 4, "disagree": 0}, "on_each_pair's_order": {"agree": 5, "disagree": 0, "too_close_to_tell": 1}}, "r²SCAN against r²SCAN+rVV10": {"on_each_member's_sign": {"agree": 4, "disagree": 0}, "on_each_pair's_order": {"agree": 6, "disagree": 0}, "mean_difference": 0.475, "mean_absolute_difference_as_percent_of_the_mean_size": 2.5, "mean_absolute_difference_in_changes_between_members_as_percent_of_their_mean_size": 20.6}, "PBEsol against r²SCAN+rVV10": {"on_each_member's_sign": {"agree": 4, "disagree": 0}, "on_each_pair's_order": {"agree": 6, "disagree": 0}, "mean_difference": 1.0, "mean_absolute_difference_as_percent_of_the_mean_size": 5.4, "mean_absolute_difference_in_changes_between_members_as_percent_of_their_mean_size": 0.0}, "LDA against r²SCAN+rVV10": {"on_each_member's_sign": {"agree": 4, "disagree": 0}, "on_each_pair's_order": {"agree": 5, "disagree": 0, "too_close_to_tell": 1}, "mean_difference": -0.1, "mean_absolute_difference_as_percent_of_the_mean_size": 0.8, "mean_absolute_difference_in_changes_between_members_as_percent_of_their_mean_size": 25.4}}}, {"quantity": "the tetragonal phase's static permittivity normal to the film, with its fourfold axis in the film's plane", "methods_and_checks": ["DFT, for one domain at 0 K, from structures that the learned potential PET-MAD proposed. Each functional has its own relaxations. Against measurements, the static permittivity of stress-free cells in r²SCAN+rVV10 had errors of −31 to +145% (8 values) in HfO2 and its alloys and −11 to +27% (6 values) in ZrO2 and its alloys."], "members": [{"member": "-2%", "note": "No value in r²SCAN+rVV10. It has a vibration that is unstable or too flat to judge, so nothing is given in which the ions move. In r²SCAN the tetragonal cell has distorted with the cell's own period, and only 0% of the Hf and Zr that could have eight bonds keep them. That can halve its permittivity. The other methods are in a less distorted form.", "r²SCAN": 25.2, "PBEsol": 359.2, "LDA": 105.9}, {"member": "-1%", "r²SCAN+rVV10": 168.5, "r²SCAN": 459.7, "PBEsol": 169.2, "LDA": 89.5}, {"member": "0%", "r²SCAN+rVV10": 101.3, "r²SCAN": 135.1, "PBEsol": 108.9, "LDA": 74.4}, {"member": "1%", "note": "Its own record lists a doubt. The tetragonal phase's ions don't respond linearly to fields of ±1 MV/cm in r²SCAN+rVV10, so its linear values may hold only for much smaller ones.", "r²SCAN+rVV10": 66.3, "r²SCAN": 66.8, "PBEsol": 66.2, "LDA": 61.7}], "agreement": {"margin": 0.9, "all methods": {"on_each_member's_sign": {"agree": 4, "disagree": 0}, "on_each_pair's_order": {"agree": 3, "disagree": 3}}, "PBEsol against r²SCAN": {"on_each_member's_sign": {"agree": 4, "disagree": 0}, "on_each_pair's_order": {"agree": 3, "disagree": 3}, "mean_difference": 4.18, "mean_absolute_difference_as_percent_of_the_mean_size": 94.8, "mean_absolute_difference_in_changes_between_members_as_percent_of_their_mean_size": 138.4}, "LDA against r²SCAN": {"on_each_member's_sign": {"agree": 4, "disagree": 0}, "on_each_pair's_order": {"agree": 3, "disagree": 3}, "mean_difference": -88.8, "mean_absolute_difference_as_percent_of_the_mean_size": 75.2, "mean_absolute_difference_in_changes_between_members_as_percent_of_their_mean_size": 102.7}, "r²SCAN+rVV10 against r²SCAN": {"on_each_member's_sign": {"agree": 3, "disagree": 0}, "on_each_pair's_order": {"agree": 3, "disagree": 0}, "mean_difference": -108.0, "mean_absolute_difference_as_percent_of_the_mean_size": 49.2, "mean_absolute_difference_in_changes_between_members_as_percent_of_their_mean_size": 74.0}}}, {"quantity": "the monoclinic phase's static permittivity normal to the film, with its long axis (when stress-free) at about 45° to the film's normal, its twofold axis in the film's plane and the normal within its obtuse angle", "methods_and_checks": ["DFT, for one domain at 0 K, from structures that the learned potential PET-MAD proposed. Each functional has its own relaxations. Against measurements, the static permittivity of stress-free cells in r²SCAN+rVV10 had errors of −31 to +145% (8 values) in HfO2 and its alloys and −11 to +27% (6 values) in ZrO2 and its alloys."], "members": [{"member": "2%", "r²SCAN+rVV10": 22.3, "r²SCAN": 22.5, "PBEsol": 22.8, "LDA": 21.6}, {"member": "3%", "r²SCAN+rVV10": 21.3, "r²SCAN": 21.6, "PBEsol": 22.0, "LDA": 20.8}], "agreement": {"margin": 0.2, "all methods": {"on_each_member's_sign": {"agree": 2, "disagree": 0}, "on_each_pair's_order": {"agree": 1, "disagree": 0}}, "r²SCAN against r²SCAN+rVV10": {"on_each_member's_sign": {"agree": 2, "disagree": 0}, "on_each_pair's_order": {"agree": 1, "disagree": 0}, "mean_difference": 0.25, "mean_absolute_difference_as_percent_of_the_mean_size": 1.1, "mean_absolute_difference_in_changes_between_members_as_percent_of_their_mean_size": 10.0}, "PBEsol against r²SCAN+rVV10": {"on_each_member's_sign": {"agree": 2, "disagree": 0}, "on_each_pair's_order": {"agree": 1, "disagree": 0}, "mean_difference": 0.6, "mean_absolute_difference_as_percent_of_the_mean_size": 2.8, "mean_absolute_difference_in_changes_between_members_as_percent_of_their_mean_size": 20.0}, "LDA against r²SCAN+rVV10": {"on_each_member's_sign": {"agree": 2, "disagree": 0}, "on_each_pair's_order": {"agree": 1, "disagree": 0}, "mean_difference": -0.6, "mean_absolute_difference_as_percent_of_the_mean_size": 2.8, "mean_absolute_difference_in_changes_between_members_as_percent_of_their_mean_size": 20.0}}}]}